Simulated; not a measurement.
{"formula": "Ca2TaNbN4", "space_group": "P2/m", "property": "orbital make-up of the electronic states", "method": {"name": "r²SCAN, with Löwdin's projections of the states", "program": "our DFT code", "known_error": "In our tests on 61 crystals, our DFT code and VASP agreed within 0.05 eV on a centre and 1 point on a share nine times in ten, but another choice of orbitals often changes a share by 10 to 60% of itself, and typically moves a centre by 0.1 eV, or by 0.3 for an early metal's d and 0.7 for a metal's p."}, "notes": ["Our DFT code projects the states on free atoms' orbitals, made orthogonal by Löwdin's method, and our own script averages over energy, so counts and shares are approximate.", "A shell's centre is the mean energy of the middle 80% of its filled states, over all its element's atoms, and its marks are the means around their 10% and 90% points. Its count includes its share of the bonds, so a formally empty shell has one too.", "What a shell has below the lowest energy that is counted, as in the 2s bands of N, O and F, is left out, so its count can be short.", "Energies are from the Fermi level, and states are counted down to −12 eV. A shell may have gaps between its marks, so its centre is a mean and needn't be a level. Weight in a distant band can pull a mark far out, and the centre too.", "Densities of states are of both spins, and are converged to about 5%, except beside narrow peaks and in dips. Those at the Fermi level are averaged over about 0.1 eV, so beside a steep edge they take in its tail.", "The rest of the states lies in shells that aren't named, such as most elements' outer s, or in no orbital, as between the atoms. Most metals' empty p shells aren't projected on, so their neighbours' counts and shares take in part of that weight.", "The empty d shell of Ca is projected on for the shares, and not for the counts.", "The d shell of Ca is wide enough to take in part of the neighbours' states, so its weight at the Fermi level can be too high.", "These states are calculated without spin–orbit coupling, which would split Ta 5d."], "structure": {"cell": {"a": 5.494, "b": 3.167, "c": 5.84, "beta": 108.27}, "sites": [["Ca", "1a", 0, 0, 0], ["Ca", "1e", 0.5, 0.5, 0], ["Ta", "1f", 0, 0.5, 0.5], ["Nb", "1g", 0.5, 0, 0.5], ["N", "2m", 0.2332, 0, 0.7127], ["N", "2n", 0.2578, 0.5, 0.2859]], "relaxed_in": "r²SCAN", "starting_structure": "a calculated one from the Alexandria database"}, "values": {"filled_shells": {"Ta 5d": {"electrons_per_atom": 2.9, "centre_eV": -4.87, "lower_mark_eV": -6.6, "upper_mark_eV": -0.8}, "Nb 4d": {"electrons_per_atom": 3.2, "centre_eV": -4.29, "lower_mark_eV": -6.5, "upper_mark_eV": -0.3}, "N 2p": {"electrons_per_atom": 4.4, "centre_eV": -4.56, "lower_mark_eV": -6.3, "upper_mark_eV": -2.9}}, "states_at_the_fermi_level_per_eV_per_atom": 0.35, "mean_states_per_eV_per_atom_in_ranges_from_the_fermi_level": {"−1.5 to 0 eV": 0.16, "−0.3 to 0 eV": 0.31, "0 to 0.3 eV": 0.43, "0 to 1.5 eV": 0.33}, "shares_at_the_fermi_level_percent": {"Nb 4d": 41, "Ta 5d": 23, "N 2p": 20, "Ca 3d": 12, "the rest": 4}, "states_at_the_fermi_level_per_eV_per_atom_of_its_element": {"Ca 3d": 0.17, "Ta 5d": 0.64, "Nb 4d": 1.13, "N 2p": 0.14}}, "ground_state": {"method": "r²SCAN", "program": "our DFT code", "energy_above_hull_meV_per_atom": 36, "magnetic_order": "none"}, "notes_on_the_results": {"notes": ["Within 1.5 eV of the Fermi level the density of states, per eV and atom and averaged over about 0.1 eV, is highest (0.49) at +0.25 eV. Within 1.5 eV of the Fermi level it is lowest (0.033) at the lower end of that range."]}, "run_times": {"this_property": ["Our DFT code, r²SCAN single point with density of states, 2 runs (8 atoms, 539 k-points, 3,276-point k-mesh for the density of states): 21 to 22 s each on 16 vCPUs (AMD EPYC).", "Of these, the runs added for the analysis of the shells (methods run: r²SCAN) used 5.6 vCPU-minutes.", "Of these, the runs added for the analysis of the Fermi level (methods run: r²SCAN) used 5.9 vCPU-minutes.", "A calculation may also rest on runs that weren't added for it."]}}